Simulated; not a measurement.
{"formula": "CsNp2Se6", "space_group": "C2/m", "property": "orbital make-up of the electronic states", "method": {"name": "r²SCAN+rVV10, with Löwdin's projections of the states", "program": "our DFT code", "known_error": "In our tests on 61 crystals, our DFT code and VASP agreed within 0.05 eV on a centre and 1 point on a share nine times in ten, but another choice of orbitals often changes a share by 10 to 60% of itself, and typically moves a centre by 0.1 eV, or by 0.3 for an early metal's d and 0.7 for a metal's p."}, "notes": ["Our DFT code projects the states on free atoms' orbitals, made orthogonal by Löwdin's method, and our own script averages over energy, so counts and shares are approximate.", "A shell's centre is the mean energy of the middle 80% of its filled states, over all its element's atoms, and its marks are the means around their 10% and 90% points. Its count includes its share of the bonds, so a formally empty shell has one too.", "Energies are from the Fermi level, and states are counted down to −12 eV, or −17 for Cs 5p, Np 6d and Se 4p. A shell may have gaps between its marks, so its centre is a mean and needn't be a level. Weight in a distant band can pull a mark far out, and the centre too.", "In reality the 5f states of Np are much changed by spin–orbit coupling and by correlation, which are left out, so their figures are only a rough guide.", "Densities of states are of both spins, and are converged to about 5%, except beside narrow peaks and in dips. Those at the Fermi level are averaged over about 0.1 eV, so beside a steep edge they take in its tail.", "The empty d shell of Cs isn't projected on, though those of Ca, Sr and Ba are. So the other atoms' figures take in part of that weight, and can read up to about a fifth higher than they would beside one of those three.", "The rest of the states lies in shells that aren't named, such as most elements' outer s, or in no orbital, as between the atoms. Most metals' empty p shells aren't projected on, so their neighbours' counts and shares take in part of that weight.", "The d shell of Np is wide enough to take in part of the neighbours' states, so its weight in the filled states and at the Fermi level can be too high.", "These states are calculated without spin–orbit coupling, which would split Cs 5p and Se 4p.", "The remaining notes are on the crystal's structure and ground state.", "A partly filled 5f shell has several states in r²SCAN, and a calculation can end in one that is up to 0.1 eV per atom above the lowest, with another gap and another ranking of the magnetic orders. An order of the 5f electrons can distort a crystal far more here than it really does: in our tests it strained a cubic one by 3.5%.", "The ground state's moments on neptunium are the spins alone, without the orbital moments that spin–orbit coupling brings. The real moments on neptunium, and their order, may be quite different, or they may vanish.", "r²SCAN puts the filled 5f levels of neptunium too high and the empty ones too low, which can close a gap, and then makes its magnetic order unreliable.", "r²SCAN+rVV10 can give a metal moments that are too large, or that the real one lacks, and can choose the wrong order."], "caution": "The crystal's structure or ground state is in some doubt; see the notes after the results.", "structure": {"cell": {"a": 23.76, "b": 4.179, "c": 5.623, "beta": 94.39}, "sites": [["Cs", "2a", 0, 0, 0], ["Np", "4i", 0.1894, 0, 0.2323], ["Se", "4i", 0.2255, 0, 0.739], ["Se", "4i", 0.3777, 0, 0.0288], ["Se", "4i", 0.3937, 0, 0.6144]], "relaxed_in": "r²SCAN+rVV10", "starting_structure": "a calculated one from the Materials Project"}, "values": {"filled_shells": {"Cs 5p": {"electrons_per_atom": 6.0, "centre_eV": -9.19, "lower_mark_eV": -9.5, "upper_mark_eV": -9.0}, "Np 6d": {"electrons_per_atom": 2.2, "centre_eV": null, "lower_mark_eV": null, "upper_mark_eV": -1.4}, "Np 5f": {"electrons_per_atom": 4.1, "centre_eV": -0.86, "lower_mark_eV": -2.1, "upper_mark_eV": -0.2}, "Se 4p": {"electrons_per_atom": 4.4, "centre_eV": -2.89, "lower_mark_eV": -4.8, "upper_mark_eV": -1.3}}, "states_at_the_fermi_level_per_eV_per_atom": 0.35, "mean_states_per_eV_per_atom_in_ranges_from_the_fermi_level": {"−1.5 to 0 eV": 0.84, "−0.3 to 0 eV": 0.53, "0 to 0.3 eV": 0.3, "0 to 1.5 eV": 0.49}, "shares_at_the_fermi_level_percent": {"Np 5f": 70, "Se 4p": 23, "Np 6d": 5, "the rest": 2}, "states_at_the_fermi_level_per_eV_per_atom_of_its_element": {"Np 6d": 0.073, "Np 5f": 1.12, "Se 4p": 0.12}}, "ground_state": {"method": "r²SCAN+rVV10", "program": "our DFT code", "energy_above_hull_meV_per_atom": 16, "magnetic_order": "ferromagnetic", "kind_of_order_is_decided_in_this_method": false}, "notes_on_the_results": {"notes": ["Part of Np 6d lies far down, among the s bands, which pull its lower mark down to −12.8 eV, and can pull its centre too, which comes out at −4.29 eV, so neither is given as a value.", "Within 1.5 eV of the Fermi level the density of states, per eV and atom and averaged over about 0.1 eV, is highest (1.55) at −0.80 eV. It stays above half of that from −0.93 to −0.53 eV. Within 1.5 eV of the Fermi level it is lowest (0.021) at +0.55 eV.", "The remaining notes are on the crystal's structure and ground state.", "The crystal's relaxation began in space group Immm with 9 atoms in the primitive cell, and didn't keep that symmetry.", "The crystal lies 16 meV per atom above another structure of this formula, one built by analogy with a form of KNp₂Se₆, in space group Immm.", "The magnetic order is undecided, since an order that lay near or below parallel spins in rougher runs has no final run on this structure."]}, "run_times": {"this_property": ["Our DFT code, r²SCAN+rVV10 single point with density of states (18 atoms, 324 k-points, 1,536-point k-mesh for the density of states, spin-polarised): 21 min on 16 vCPUs (Intel Xeon)."]}}